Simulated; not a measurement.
{"formula": "OsAsS", "space_group": "P2_1/c", "property": "band gap", "method": {"name": "HSE06, without phonons or spin–orbit coupling, but for the values that name the coupling", "program": "dft", "known_error": "In our tests on 13 compounds of Ru, Rh or Os without moments, to which it gave under 2.3 eV, HSE06's gap was always wider than the measured one, by 0.35 eV on average."}, "notes": ["HSE06's band edges were sought on its k-mesh, at points where the ground state's bands lie at or near their edges, and where its own levels pointed to a narrower gap. So a place that symmetry doesn't fix is usually taken from those bands, and is only rough.", "The change that spin–orbit coupling makes to the gap is from HSE06 made self-consistent with it.", "Coordinates of k are in the reciprocal axes of the conventional cell."], "values": {"band_gap_eV": 1.91, "gap_type": "indirect", "valence_top_at": "near k = (0.16, 0.35, 0.15)", "conduction_bottom_at": "Γ", "least_direct_gap_eV": 2.16, "least_direct_gap_at": "near k = (0.17, 0.29, 0.04)", "band_gap_with_spin_orbit_eV": 1.74, "least_direct_gap_with_spin_orbit_eV": 2.01}, "measured": ["Measured: band gap 1.3 eV.", "Measured: optical gap 1.3 eV (298 K, approximate, diffuse reflectance).", "Measured: optical gap 1.3 eV (298 K, approximate value, diffuse reflectance)."], "structure": {"cell": {"a": 5.95, "b": 5.917, "c": 5.996, "beta": 111.15}, "sites": [["Os", "4e", 0.2166, 0.0053, 0.204], ["As", "4e", 0.3506, 0.6268, 0.1264], ["S", "4e", 0.1562, 0.1272, 0.8147]], "relaxed_in": "r²SCAN", "starting_structure": "a calculated one from the Materials Project"}, "ground_state": {"method": "r²SCAN", "program": "dft", "energy_above_hull_meV_per_atom": 0, "band_gap_eV": 1.27, "band_gap_with_spin_orbit_eV": 1.16, "magnetic_order": "none"}, "run_times": {"this_property": ["HSE06 single point with band energies, 2 runs (12 atoms): 12 s (3×3×3 k-mesh, bands at 3 k-points) and 26 s (80 k-points, bands at 7 k-points) on 16 vCPUs (AMD EPYC).", "HSE06+SOC single point with band energies (12 atoms, 3×3×3 k-mesh, bands at 3 k-points): 2.9 min on 16 vCPUs (Intel Xeon).", "Together these used 57 vCPU-minutes."]}}